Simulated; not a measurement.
{"material": "amorphous Ge₂₉Se₆₆S₅", "family": "selector and phase-change alloys", "design": {"base": "Se", "second": "Ge", "second_percent": 29, "third": "S", "third_percent": 5, "fourth": null, "fourth_percent": 0}, "nominal_atomic_percent": {"Ge": 29.0, "S": 5.0, "Se": 66.0}, "method": "One cell of this glass, which learned potentials quenched from the melt and DFT then relaxed. One cell's values scatter about the glass's. The melts were cooled under a load, which was chosen to bring six trial glasses near their measured densities. So fast a quench leaves more disorder than a real glass has, and the composition may really crystallise or unmix. VASP then calculated the cells in r²SCAN+rVV10 at one k-point, without spin. A cell counts as relaxed if no force is over 0.15 eV/Å. A learned potential proposes how the ions follow a strain or a field, and directions in which it slides are pinned. That can leave one cell's modulus a fifth too high. The moduli are Voigt's averages, an upper bound. Neighbours are counted within 0.4 Å of the sum of their covalent radii but not across four-membered rings, and their means are over the atoms. The mean bond length averages each kind of bond's median. The formation energy is from the elements' crystals and molecules, whose runs had their own cutoff and k-meshes, with no correction. The electrons' responses are plain r²SCAN's. The spectrum is of independent electrons on a finer mesh, with the empty bands raised by HSE06's shift. Tauc's line is fitted where α is 100,000 to 400,000 per cm. The index is at 1550 nm, from that spectrum alone. The index leaves out the defects' absorption, below the Tauc gap or under 0.25 eV in r²SCAN. A nearly gapless cell's index can be a fifth from the others'.", "check_against_measurements": {"summary": "Against measurements on chalcogenide films and glasses, this method's mean error, and its root-mean-square error in a change, were: density 3% low and 4% (32 cases, and 1 with no value); Young's modulus 14% low and 20% (32 cases); index 7% high and 11% (18 cases); dielectric constant κ 4% high and 24% (8 cases, and 2 with no value); Tauc gap 22% low and 29% (27 cases). Over amorphous materials of all sorts, they were 1% high and 2% for 50 bond lengths, and 1% high and 13% for 53 coordination numbers. Between like materials the Tauc gap did no better than predicting no change. There were too few cases to judge dielectric constant κ. No formation energy or thermal conductivity was compared.", "properties": {"density": {"bar": "met", "least_change_taken_as_resolved": "10%"}, "Young's modulus": {"bar": "missed, with an error in a change of 20%, against a bar of 13% and 44% for predicting no change", "least_change_taken_as_resolved": "22%"}, "refractive index": {"bar": "missed, with an error in a change of 11%, against a bar of 3.5% and 22% for predicting no change", "least_change_taken_as_resolved": "13%"}, "mean bond length": {"bar": "missed, with an error in a change of 2.7% among films, against a bar of 2% and 22% for predicting no change", "least_change_taken_as_resolved": "4%"}, "mean coordination number": {"bar": "missed, with an error in a change of 13% (15% among films), against a bar of 10% and 69% for predicting no change", "least_change_taken_as_resolved": "17%"}}, "failed": {"Tauc gap, between like materials": "an error in a change of 29%, against a bar of 9% and 24% for predicting no change"}}, "atoms_in_the_cell": {"Ge": 29, "S": 5, "Se": 66}, "density_g_per_cm3": 4.016, "youngs_modulus_gpa": 13.572, "mean_coordination": 2.6, "mean_bond_length_angstrom": 2.368, "formation_energy_ev_per_atom": -0.18, "bulk_modulus_gpa": 10.9, "shear_modulus_gpa": 5.251, "failures": [], "structure_from_the_learned_potential": {"cubic_cell_side_angstrom": 14.499, "positions_angstrom": {"Ge": [[10.788, 2.395, 10.796], [12.644, 9.401, 6.996], [6.319, 11.101, 5.903], [1.832, 8.35, 0.17], [2.28, 13.07, 13.218], [9.153, 11.712, 12.214], [7.591, 8.743, 4.506], [13.708, 5.477, 6.721], [3.113, 2.414, 4.922], [7.208, 11.772, 0.561], [4.782, 14.353, 7.006], [11.833, 10.736, 10.369], [1.134, 14.446, 3.869], [0.087, 11.443, 1.281], [5.27, 4.36, 11.895], [13.77, 3.893, 12.13], [12.37, 14.022, 2.713], [2.285, 5.617, 13.279], [3.576, 14.313, 10.277], [1.343, 0.38, 7.618], [4.402, 10.611, 0.303], [0.357, 12.705, 10.227], [2.146, 7.096, 7.033], [8.313, 5.74, 3.633], [13.488, 11.113, 4.755], [4.478, 8.683, 8.403], [7.633, 3.425, 9.775], [10.941, 4.163, 13.863], [10.354, 4.543, 6.185]], "S": [[11.992, 9.417, 4.859], [5.507, 14.185, 9.145], [3.198, 9.281, 1.667], [0.661, 10.789, 3.343], [8.861, 11.388, 2.022]], "Se": [[10.883, 8.87, 11.524], [1.143, 5.034, 11.267], [6.285, 5.034, 8.714], [12.113, 5.546, 12.342], [10.405, 4.637, 3.806], [7.735, 8.885, 10.1], [3.931, 0.209, 12.581], [3.043, 7.783, 12.713], [10.059, 9.89, 13.465], [3.318, 4.792, 4.586], [0.162, 13.733, 12.346], [2.143, 8.612, 8.856], [14.11, 2.718, 14.184], [13.122, 2.335, 10.428], [3.359, 11.009, 12.7], [9.895, 0.494, 9.561], [12.323, 3.587, 7.015], [8.2, 1.582, 8.207], [12.635, 7.216, 8.036], [6.519, 9.672, 14.21], [10.946, 10.578, 8.175], [11.183, 12.766, 11.429], [1.304, 4.974, 7.692], [6.581, 2.388, 11.592], [6.792, 3.974, 3.156], [2.612, 12.19, 9.824], [4.665, 4.868, 2.672], [14.159, 5.912, 4.46], [4.825, 2.167, 6.549], [9.365, 5.672, 0.354], [14.419, 9.68, 14.218], [0.849, 1.887, 5.806], [2.255, 1.587, 9.43], [12.402, 12.267, 1.093], [4.493, 7.001, 6.704], [9.863, 6.81, 6.909], [0.876, 7.817, 5.106], [10.214, 0.406, 2.196], [5.458, 9.669, 4.205], [8.527, 7.848, 2.548], [1.13, 6.146, 0.779], [5.488, 8.384, 10.537], [5.161, 12.556, 1.443], [14.147, 10.448, 10.419], [4.197, 4.74, 9.811], [8.88, 13.264, 3.198], [12.483, 13.228, 4.973], [10.171, 2.066, 13.058], [8.728, 2.77, 6.206], [7.178, 4.983, 0.003], [13.822, 13.887, 8.405], [6.704, 6.152, 12.466], [2.736, 13.303, 6.504], [3.153, 1.204, 2.974], [0.125, 10.676, 6.8], [6.374, 13.442, 5.499], [12.518, 3.795, 1.081], [9.75, 4.398, 10.01], [7.862, 11.211, 10.248], [8.023, 13.346, 13.462], [8.609, 10.402, 5.796], [13.946, 1.208, 2.545], [5.19, 10.909, 7.944], [3.863, 3.887, 13.726], [7.643, 6.61, 5.871], [1.863, 13.046, 1.063]]}}, "structure_relaxed_by_dft": {"cubic_cell_side_angstrom": 14.569, "positions_angstrom": {"Ge": [[11.105, 2.747, 11.19], [12.515, 9.453, 7.024], [6.198, 11.262, 6.053], [2.047, 8.27, 0.095], [2.149, 13.085, 13.224], [9.131, 11.547, 12.089], [7.277, 8.91, 4.454], [13.44, 5.512, 6.804], [2.859, 2.351, 4.921], [7.224, 11.708, 0.39], [4.66, 14.527, 7.113], [11.889, 10.514, 10.456], [0.866, 14.447, 3.946], [0.098, 11.301, 1.25], [5.968, 4.488, 12.018], [14.286, 4.038, 12.357], [12.294, 13.833, 2.604], [2.879, 5.551, 13.355], [3.419, 14.453, 10.314], [1.179, 0.368, 7.645], [4.374, 10.688, 0.2], [0.227, 12.682, 10.227], [2.032, 6.932, 7.139], [7.922, 5.844, 3.685], [13.481, 11.066, 4.733], [4.574, 8.469, 8.313], [8.119, 3.27, 9.742], [11.577, 4.737, 14.117], [10.017, 4.785, 6.125]], "S": [[11.941, 9.409, 4.864], [5.385, 14.38, 9.247], [3.271, 9.341, 1.627], [0.651, 10.765, 3.368], [8.797, 11.209, 1.924]], "Se": [[10.938, 8.561, 11.468], [1.846, 4.506, 11.479], [6.588, 4.482, 8.404], [12.851, 5.898, 12.483], [10.151, 5.057, 3.737], [7.966, 9.231, 9.391], [3.683, 0.278, 12.634], [3.303, 7.803, 12.69], [9.686, 9.509, 13.221], [2.938, 4.729, 4.538], [14.56, 13.636, 12.382], [2.277, 8.427, 8.97], [14.477, 2.939, 14.482], [13.425, 2.547, 10.711], [3.287, 11.074, 12.672], [10.152, 0.678, 10.464], [11.967, 3.691, 6.954], [9.098, 1.52, 8.487], [12.356, 7.284, 8.077], [6.407, 9.687, 14.011], [10.913, 10.69, 8.271], [11.329, 12.393, 11.713], [0.901, 4.992, 7.925], [7.123, 2.447, 11.743], [6.472, 4.001, 3.223], [2.511, 12.297, 9.837], [4.357, 4.842, 2.658], [14.031, 5.967, 4.583], [4.573, 2.256, 6.552], [10.076, 6.374, 0.394], [14.561, 9.442, 14.35], [0.585, 1.843, 5.827], [2.102, 1.636, 9.418], [12.437, 12.01, 1.058], [4.358, 6.743, 6.634], [9.712, 7.076, 6.899], [0.787, 7.783, 5.249], [10.139, 0.099, 2.017], [5.164, 9.934, 4.373], [7.614, 7.815, 2.382], [1.562, 6.017, 0.708], [6.131, 7.992, 10.09], [5.239, 12.598, 1.324], [14.232, 10.356, 10.329], [4.724, 4.987, 10.119], [8.801, 13.08, 3.09], [12.367, 13.137, 4.886], [10.64, 2.67, 13.521], [8.114, 3.494, 6.418], [7.966, 5.445, 0.06], [13.738, 13.961, 8.487], [7.345, 6.376, 12.531], [2.648, 13.415, 6.536], [2.877, 1.12, 2.984], [14.521, 10.717, 6.85], [6.324, 13.605, 5.709], [13.094, 4.255, 1.3], [10.016, 4.635, 10.265], [7.687, 11.43, 10.2], [8.169, 13.248, 13.42], [8.458, 10.554, 5.685], [13.82, 0.993, 2.434], [4.995, 10.834, 8.018], [4.681, 4.134, 14.0], [7.426, 6.873, 5.896], [1.806, 12.986, 1.007]]}}, "run_times": ["melt and quench on a learned NEP in LAMMPS, and an anneal on PET-MAD-S 1.6, 6 runs (100 atoms): 999 to 1,063 s each on 4 vCPUs (AMD EPYC).", "r²SCAN+rVV10 relaxation in VASP, 6 runs (100 atoms): 476 to 1,883 s each on 16 vCPUs (AMD EPYC).", "r²SCAN response to a field in VASP, 4 runs (100 atoms): 1,614 to 2,347 s each on 16 vCPUs (AMD EPYC).", "r²SCAN+rVV10 force constants in VASP, 4 runs (100 atoms): 649 to 1,145 s each on 16 vCPUs (AMD EPYC).", "r²SCAN+rVV10 elastic constants in VASP, 5 runs (100 atoms): 939 to 1,310 s each on 16 vCPUs (AMD EPYC, Intel Xeon).", "HSE06 levels in VASP, 4 runs (100 atoms): 203 to 242 s each on 16 vCPUs (AMD EPYC).", "r²SCAN optical spectrum in VASP, 4 runs (100 atoms): 813 to 1,081 s each on 16 vCPUs (AMD EPYC).", "r²SCAN+rVV10 elastic constants in VASP, with no result: 1,429 s on 16 vCPUs (AMD EPYC)."]}